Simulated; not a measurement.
{"formula": "Cd4TeSe2S", "space_group": "I-42m", "property": "point defect", "of": {"defect": "Cd vacancy"}, "method": {"name": "r²SCAN+rVV10 supercell at one k-point, searched from several starting structures in PBEsol, corrected for its size, and set against HSE06's band edges", "program": "VASP 6.6.1, with our DFT code for the band edges and the permittivity, and pydefect 0.10.1 for the correction", "known_error": "This sort of defect wasn't checked systematically, but donors' levels deeper than 0.1 eV were 0.4 eV from measured ones on average, and anion vacancies' 0.6 eV, and localised holes were up to 0.8 eV too deep; formation energies were 0.5 eV off for Schottky and Frenkel pairs, nearly all in halides, and a like calculation of neutral oxygen vacancies was 0.8 eV off."}, "notes": ["Charges from +4 to −2 were calculated, in a supercell of 48 atoms whose images lie 11.5 Å apart. There, at one mean-value k-point, away from Γ, VASP relaxed 36 defect structures with PBEsol, and then, with r²SCAN+rVV10, the best at each charge that the defect held. A relaxation stops, often at its first step in the second functional, once it is predicted to gain under 4 meV more in the first or 8 meV in the second, and that gain is counted. One that runs out of steps may have up to 50 meV left. The size correction (after Kumagai and Oba) uses a static permittivity of 10.0.", "At a charge of 0 or above, the vacancy's holes can bond the anions around it in many ways. So further starting structures brought those anions together, or moved one towards the empty site. The most promising new structures, if any, were also relaxed in r²SCAN+rVV10, and count where it finds them clearly lower. A still lower one isn't ruled out.", "The remaining notes are on the crystal's structure and ground state.", "Without spin–orbit coupling, a narrow gap in r²SCAN+rVV10 of a compound of Sb, Te, Hg or Tl can be too wide as well as too narrow.", "With spin–orbit coupling a gap in r²SCAN+rVV10 is usually too narrow, so it needn't be nearer the real one than the gap without."], "caution": "Some of these results are doubtful; see the notes after them.", "structure": {"cell": {"a": 6.148, "c": 12.239}, "sites": [["Cd", "8i", 0.2318, 0.2318, 0.6266], ["Te", "2a", 0, 0, 0], ["Se", "4d", 0, 0.5, 0.25], ["S", "2b", 0, 0, 0.5]], "relaxed_in": "r²SCAN+rVV10", "starting_structure": "a calculated one from the Alexandria database"}, "values": {"host_band_gap_eV": 1.56, "stable_charges": [2, 0, -1, -2], "transition_levels": [{"charges": "+2/0", "above_valence_band_eV": 0.33, "below_conduction_band_eV": 1.23}, {"charges": "0/-1", "above_valence_band_eV": null, "below_conduction_band_eV": null}, {"charges": "-1/-2", "above_valence_band_eV": 0.92, "below_conduction_band_eV": 0.64}], "formation_energy_with_fermi_level_at_valence_band_top_eV": {"+4": 2.28, "+3": 1.76, "+2": 1.54, "+1": 2.35, "0": 2.19, "-1": 2.72, "-2": 3.64}, "formation_energy_with_fermi_level_in_mid_gap_eV": 1.94, "growth_for_these_energies": {"favours_the_defect": "most", "chemical_potentials_from_elements_at_0_K_eV": {"Cd": -1.03}, "in_equilibrium_with": ["the phases into which the crystal would decompose, in its place", "elemental Te", "solid CdTe from the Materials Project"]}, "opposite_growth": {"chemical_potentials_from_elements_at_0_K_eV": {"Cd": 0.0}, "in_equilibrium_with": ["the phases into which the crystal would decompose, in its place", "elemental Cd"], "adds_to_formation_energy_eV": 1.03}, "unpaired_electrons": {"+2": 0, "0": 0, "-1": 1, "-2": 0}}, "ground_state": {"method": "r²SCAN+rVV10", "program": "our DFT code", "energy_above_hull_meV_per_atom": 11, "magnetic_order": "none"}, "notes_on_the_results": {"notes": ["Aligned by the mean electrostatic potential, HSE06's valence-band top lies 0.26 eV below r²SCAN+rVV10's, and its conduction-band bottom 0.23 eV above r²SCAN+rVV10's, whose gap is 1.07 eV with the supercell's settings. These values leave out spin–orbit coupling, which narrows the ground state's gap by 0.12 eV. Unless it is said below, a deep level stays put while those edges move, so its depth changes by that edge's shift.", "The level (+2/0) takes more than one electron at once (negative U), and there the charge +1 lies 0.49 eV higher. The level (0/−1) isn't settled, since if the localised hole comes out too deep, it comes out too near the valence band. The crossing (0/−2) doesn't depend on that, and lies 0.72 eV above the valence-band top. At the level (−1/−2) the hole is localised on a single Te (one with 3 Cd neighbours), though it is at the point of spreading. Its energy is taken from the orbital that it empties, in the distorted cell with that orbital filled, since r²SCAN would spread it out, and moves with the valence-band top from r²SCAN to HSE06.", "At a charge of −2, its nearest S (at first 2.54 Å away) moves about 0.15 Å inwards, its 2 nearest Se (at first 2.65 Å away) move about 0.2 Å inwards, and its nearest Te (at first 2.80 Å away) moves about 0.4 Å inwards. At a charge of 0, its nearest S (at first 2.54 Å away) moves about 0.2 Å inwards, its 2 nearest Se (at first 2.65 Å away) move by 0.2 to 0.6 Å inwards, and its nearest Te (at first 2.80 Å away) moves about 0.7 Å inwards, and one Se and one Te have formed a bond of 2.61 Å. At a charge of +2, one Te atom nearby moves 3.3 Å, into the empty site, and then has 1 S at 2.64 Å and 2 Se at 2.75 Å. At a charge of −1 the defect has the localised hole. 57% of its orbital is on one Te. The Te's 3 bonds to Cd, of 2.77 Å, lengthen by between 0.04 and 0.08 Å. The Te moves 0.35 Å relative to those neighbours.", "At a charge of +4 it or the atoms near it can rearrange, but the best such structure that was found misses being stable by 0.74 eV where it comes nearest: one Te atom nearby moves 2.5 Å, into the empty site, and then has 1 S at 2.43 Å and 2 Se at 2.56 Å.", "These energies put the crystal 11 meV per atom above its competing phases of other formulas, which is within the functional's error, so it is taken as level with them, which narrows the chemical potentials' range or fixes them.", "At a charge of +1 the defect can capture a hole from the valence-band top, which frees 0.82 eV. Its luminescence isn't settled, since with the atoms held the charge of +2 didn't stay on the defect, so these numbers are only for information. The atoms then rearrange, by 32.7 amu^½ Å in mass-weighted distance, and give 0.84 eV to phonons, which is more than that, so it gives off no light. An atom moves by 1.5 Å or more, so that distance is too long if a like site lies nearer. By the forces that set off that motion, the phonons' mean energy is 2 meV, and so the Huang–Rhys factor is 510. The two states' parabolas cross 0.00 eV up, which is the classical barrier to capture without light. Any error in HSE06's gap passes into these energies. This capture is at the level (+2/+1), 0.82 eV above the valence-band top and 0.74 eV below the conduction-band bottom. That isn't among the levels above, since the state at a charge of +1 misses being stable by 0.49 eV where it comes nearest. In that state, with one unpaired electron, its nearest S (at first 2.54 Å away) moves about 0.2 Å inwards, its 2 nearest Se (at first 2.65 Å away) move by 0.1 to 0.6 Å inwards, and its nearest Te (at first 2.80 Å away) moves about 0.75 Å inwards, and one Se and one Te have formed a bond of 2.61 Å.", "These numbers aren't settled, and are only for information. Counted from the valence-band top, the runs put the level (0/−1) at 0.53 eV.", "The size correction reaches 2.2 eV, so the energy at a charge of +4 is less sure. The charge −1 is stable by only 0.19 eV, which is within this method's error, so it may not be stable at all. At a charge of +2 it has in effect become Te on Cd's site beside a vacancy of Te. No barrier to that change was calculated, so a plain vacancy may persist, with other levels. Only the nearest neighbours are listed, so longer bonds may be left out."]}, "run_times": {"this_property": ["Our DFT code, r²SCAN single point, 2 runs (8 atoms): 5 s (36 k-points) and 15 s (200 k-points) on 4 vCPUs (AMD EPYC).", "Our DFT code, r²SCAN single point with band energies, 2 runs (8 atoms, 36 k-points): 4 s (bands at 3 k-points) and 19 s (bands at 49 k-points) on 4 vCPUs.", "Our DFT code, HSE06 single point (8 atoms, 75 k-points): 49 s on 16 vCPUs (AMD EPYC).", "Our DFT code, r²SCAN single point with band energies (8 atoms, 75 k-points, bands at 4 k-points): 10 s on 4 vCPUs (AMD EPYC).", "Our DFT code, r²SCAN DFPT Γ-point phonons, permittivity and Born charges with their ground state (8 atoms, 5×5×5 k-mesh, 7×7×7 k-mesh for the density and further k-points of its own for the field's response): 66 s on 16 vCPUs (AMD EPYC).", "pydefect, finite-size charge corrections, 43 runs: 2 to 4 s each on 4 vCPUs, summing to 93 s.", "Its runs, timed or not, include those on the perfect crystal, and any on an element, but not those behind its hull of competing phases."]}}